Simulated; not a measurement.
{"formula": "RhIrTaO6", "space_group": "P4_2nm", "property": "orbital make-up of the electronic states", "method": {"name": "r²SCAN, with Löwdin's projections of the states", "program": "our DFT code", "known_error": "In our tests on 61 crystals, our DFT code and VASP agreed within 0.05 eV on a centre and 1 point on a share nine times in ten, but another choice of orbitals often changes a share by 10 to 60% of itself, and typically moves a centre by 0.1 eV, or by 0.3 for an early metal's d and 0.7 for a metal's p."}, "notes": ["Our DFT code projects the states on free atoms' orbitals, made orthogonal by Löwdin's method, and our own script averages over energy, so counts and shares are approximate.", "A shell's centre is the mean energy of the middle 80% of its filled states, over all its element's atoms, and its marks are the means around their 10% and 90% points. Its count includes its share of the bonds, so a formally empty shell has one too.", "What a shell has below the lowest energy that is counted, as in the 2s bands of N, O and F, is left out, so its count can be short.", "Energies are from the Fermi level, and states are counted down to −12 eV. A shell may have gaps between its marks, so its centre is a mean and needn't be a level. Weight in a distant band can pull a mark far out, and the centre too.", "Densities of states are of both spins, and are converged to about 5%, except beside narrow peaks and in dips. Those at the Fermi level are averaged over about 0.1 eV, so beside a steep edge they take in its tail.", "The rest of the states lies in shells that aren't named, such as most elements' outer s, or in no orbital, as between the atoms. Most metals' empty p shells aren't projected on, so their neighbours' counts and shares take in part of that weight.", "These states are calculated without spin–orbit coupling, which would split Ir 5d and Ta 5d.", "The remaining notes are on the crystal's structure and ground state.", "Without a U, r²SCAN can turn an insulating oxide or halide with moments into a metal.", "The magnetic orders were compared without spin–orbit coupling, which is strong on Ir, and can change which is lowest.", "r²SCAN can give a metal moments that are too large, or that the real one lacks, and can choose the wrong order."], "values": {"filled_shells": {"Rh 4d": {"electrons_per_atom": 7.2, "centre_eV": -2.92, "lower_mark_eV": -7.1, "upper_mark_eV": -0.8}, "Ir 5d": {"electrons_per_atom": 6.7, "centre_eV": -3.53, "lower_mark_eV": -7.6, "upper_mark_eV": -0.6}, "Ta 5d": {"electrons_per_atom": 2.3, "centre_eV": -5.64, "lower_mark_eV": -7.9, "upper_mark_eV": -1.5}, "O 2p": {"electrons_per_atom": 4.9, "centre_eV": -4.96, "lower_mark_eV": -7.5, "upper_mark_eV": -2.0}}, "states_at_the_fermi_level_per_eV_per_atom": 0.037, "mean_states_per_eV_per_atom_in_ranges_from_the_fermi_level": {"−1.5 to 0 eV": 0.63, "−0.3 to 0 eV": 0.34, "0 to 0.3 eV": 0.13, "0 to 1.5 eV": 0.1}, "shares_at_the_fermi_level_percent": {"O 2p": 40, "Ir 5d": 31, "Rh 4d": 24, "Ta 5d": 3, "the rest": 2}, "states_at_the_fermi_level_per_eV_per_atom_of_its_element": {"Rh 4d": 0.081, "Ir 5d": 0.1, "Ta 5d": 0.01, "O 2p": 0.023}}, "structure": {"cell": {"a": 4.646, "c": 9.204}, "sites": [["Rh", "2a", 0, 0, 0], ["Ir", "2a", 0, 0, 0.3383], ["Ta", "2a", 0, 0, 0.6692], ["O", "4c", 0.1951, 0.1951, 0.1707], ["O", "4c", 0.1965, 0.1965, 0.5077], ["O", "4c", 0.2016, 0.2016, 0.8302]], "relaxed_in": "r²SCAN", "starting_structure": "a calculated one from the Alexandria database"}, "ground_state": {"method": "r²SCAN", "program": "our DFT code", "energy_above_hull_meV_per_atom": 45, "magnetic_order": "ferromagnetic"}, "notes_on_the_results": {"notes": ["Within 1.5 eV of the Fermi level the density of states, per eV and atom and averaged over about 0.1 eV, is highest (1.08) at −1.40 eV. It stays above half of that from −1.73 to −0.78 eV, which reaches beyond those 1.5 eV. Unaveraged, it is under 0.002, as in a gap or a very light band, from about +0.57 to +1.22 eV.", "The remaining notes are on the crystal's structure and ground state.", "Spin–orbit coupling takes the ground state's density of states at the Fermi level from 0.04 to 0.01 per eV per atom."]}, "run_times": {"this_property": ["Our DFT code, r²SCAN single point with density of states (18 atoms, 256 k-points, 1,372-point k-mesh for the density of states, spin-polarised): 1.9 min on 16 vCPUs (Intel Xeon)."]}}